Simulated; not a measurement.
{"formula": "La4NiCu3", "space_group": "Pmm2", "property": "relaxed structure and formation energy", "method": {"name": "r²SCAN", "program": "dft", "known_error": "On alloys and other crystals with few anions or none in our tests, it missed measured formation enthalpies by 0.05 eV per atom and volumes by 1.5% on average. Its competing phases and elements may have used any of our builds. Put on one zero, their energies agreed within 0.13 meV per atom in nine of ten, but about one magnetic run in fifty ended in another state."}, "notes": ["A learned potential took the relaxation's first steps, and DFT finished it. No distortion of lower symmetry was looked for, except any that an order of spins or orbitals brings, so the crystal may be unstable against one.", "In our tests the cohesive energies of 22 transition metals missed by 0.4 eV per atom on average, and a compound carries its elements' errors in proportion.", "The states at the Fermi level are averaged over about 0.1 eV.", "A label such as La1 counts that element's sites, in the structure's order.", "The formation energy is relative to double hcp La, ferromagnetic fcc Ni and fcc Cu."], "caution": "Some of these results are doubtful; see the notes after them.", "structure": {"cell": {"a": 3.961, "b": 4.564, "c": 10.818}, "sites": [["La", "1a", 0, 0, 0], ["La", "1b", 0, 0.5, 0.2898], ["La", "1c", 0.5, 0, 0.5203], ["La", "1d", 0.5, 0.5, 0.789], ["Ni", "1a", 0, 0, 0.7102], ["Cu", "1b", 0, 0.5, 0.5885], ["Cu", "1c", 0.5, 0, 0.2081], ["Cu", "1d", 0.5, 0.5, 0.0851]], "relaxed_in": "r²SCAN", "before_relaxation": {"source": "a calculated one from the Alexandria database", "space_group": "Pmm2", "cell": {"a": 3.984, "b": 4.54, "c": 10.883}, "sites": [["La", "1a", 0, 0, 0], ["La", "1b", 0, 0.5, 0.2901], ["La", "1c", 0.5, 0, 0.5191], ["La", "1d", 0.5, 0.5, 0.789], ["Ni", "1a", 0, 0, 0.7158], ["Cu", "1b", 0, 0.5, 0.5856], ["Cu", "1c", 0.5, 0, 0.211], ["Cu", "1d", 0.5, 0.5, 0.0822]]}}, "values": {"formation_energy_eV_per_atom": null, "energy_above_hull_meV_per_atom": 18, "cohesive_energy_eV_per_atom": 4.18, "band_gap_eV": 0.0, "states_at_fermi_level_per_eV_per_atom": 0.73, "unenhanced_sommerfeld_coefficient_mJ_per_K2_per_mol_of_atoms": 1.73, "density_g_per_cm3": 6.83, "volume_Å3_per_atom": 24.45, "magnetic_order": "ferrimagnetic", "kind_of_order_is_decided_in_this_method": false, "net_moment_μB_per_formula_unit": 0.05, "dimensions_of_bonding": 3, "is_polar": true, "nearest_neighbours_Å": {"Ni–Cu": 2.63, "Cu–Cu": 2.64, "La–Ni": 2.85, "La–Cu": 2.94}, "neighbours": {"La1": "6 Cu (2 at 3.00 and 4 at 3.16 Å), 1 Ni at 3.14 Å and 8 La (4 at 3.79, 2 at 3.88 and 2 at 3.96 Å)", "La2": "7 Cu (2 at 2.97, 4 at 3.15 and 1 at 3.23 Å) and 8 La (2 at 3.88, 4 at 3.92 and 2 at 3.96 Å)", "La3": "2 Ni at 2.85 Å, 5 Cu (4 at 3.11 and 1 at 3.38 Å) and 8 La (2 at 3.70, 4 at 3.92 and 2 at 3.96 Å)", "La4": "3 Cu (2 at 2.94 and 1 at 3.20 Å), 4 Ni at 3.14 Å and 8 La (2 at 3.70, 4 at 3.79 and 2 at 3.96 Å)", "Ni": "2 Cu at 2.63 Å and 7 La (2 at 2.85 and 5 at 3.14 Å)", "Cu1": "2 Ni at 2.63 Å (120° apart) and 7 La (2 at 2.94, 4 at 3.11 and 1 at 3.23 Å)", "Cu2 and Cu3": "2 Cu at 2.64 Å (119° apart) and 7 La at 2.97 to 3.38 Å"}, "shortest_distances_of_other_pairs_Å": {"Ni–Ni": 3.96}, "lowest_mixture_of_other_formulas": [{"formula": "LaCu2", "space_group": "P6/mmm", "share_of_atoms": 0.5, "formation_energy_eV_per_atom": -0.195, "structure_is_from": "the Materials Project"}, {"formula": "La7Ni3", "space_group": "P6_3mc", "share_of_atoms": 0.417, "formation_energy_eV_per_atom": null, "structure_is_from": "the Materials Project"}, {"formula": "LaCu", "space_group": "Pnma", "share_of_atoms": 0.083, "formation_energy_eV_per_atom": null, "structure_is_from": "the Materials Project"}], "energy_above_that_mixture_meV_per_atom": 18}, "notes_on_the_results": {"notes": ["The hull is built from a list of measured and predicted phases of these elements, in the same method. Most of those were relaxed by a learned potential and then loosely by DFT, which in a few left the potential's cell as it was. Unlike the crystal, the competing phases and elements weren't searched for opposed orders of spins that no one atom holds, which could lower some of them.", "Another order lies about as low in the rougher runs, and the net moment is small, so the kind of order isn't decided.", "Another structure of this formula, one built by analogy with a form of Nd₄NiCu₃, in space group Pm, lies 9 meV per atom below the crystal. That structure has 24.2 Å³ per atom, and is listed with 8 atoms in its primitive cell. On its own mesh of k-points, that structure's gap is zero in r²SCAN.", "Each spin is spread over several atoms or lies between them. The spin density's absolute value adds up to 1.10 μB per formula unit, and the moments within atomic spheres, without their signs, to 0.33. The state that counts as parallel spins has a net moment of 0.66 μB per formula unit, though part of that state's own spin density is opposed, so that its absolute value adds up to 1.00. DFT often gives a metal weak moments that the real one lacks, so this one's may not be real."]}, "run_times": {"relaxation_and_ground_state": ["The learned potential PET-OMat, first guess at the structure, which DFT may not use (8 atoms): 9 s on 4 vCPUs (AMD EPYC).", "r²SCAN single point, 11 runs (8 atoms): from 15 s (168 k-points, light settings) to 98 s (168 k-points, spin-polarised, light settings) on 4 vCPUs (AMD EPYC), summing to 10 min.", "r²SCAN single point (8 atoms, 432 k-points, spin-polarised): 55 s on 16 vCPUs (AMD EPYC).", "r²SCAN relaxation, 2 runs (8 atoms): 46 s (432 k-points, 8 steps) and 65 s (192 k-points, spin-polarised, 7 steps) on 16 vCPUs (AMD EPYC).", "r²SCAN single point, 22 runs (spin-polarised): from 32 s to 6.8 min (both of those: 16 atoms, 40 k-points, light settings) on 4 vCPUs (Intel Xeon), summing to 58 min.", "r²SCAN single point, 2 runs (spin-polarised): 92 s (16 atoms, 240 k-points) and 2.5 min (8 atoms, 1,120 k-points) on 16 vCPUs (Intel Xeon).", "r²SCAN single point, 4 runs (spin-polarised): from 16 min (16 atoms, 240 k-points) to 56 min (16 atoms, 252 k-points) on 4 vCPUs (Intel Xeon), summing to 1.9 h.", "r²SCAN relaxation (8 atoms, 432 k-points, spin-polarised, 6 steps): 5.4 min on 4 vCPUs (Intel Xeon).", "r²SCAN single point with band energies (8 atoms, 432 k-points, bands at 225 k-points, spin-polarised): 5.0 min on 4 vCPUs (Intel Xeon).", "Together these used 15 vCPU-hours."]}}